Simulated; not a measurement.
{"formula": "NbP2O7", "space_group": "P2_1", "property": "lattice thermal conductivity", "of": {"temperature_K": 600}, "method": {"name": "the phonons' Boltzmann equation with three-phonon, four-phonon and isotope scattering but none by spins, and wave-like tunnelling between branches, on forces from r²SCAN", "program": "The DFT code, phono3py 4.13 and FourPhonon 1.3, with our own scripts for the force constants", "known_error": "In our test of r²SCAN near 300 K on 7 crystals with such strongly damped phonons, it was typically a factor of 1.4 from the measured value, and mostly too low. None of those was a metal or a magnet, or held hydrogen."}, "notes": ["The crystal is taken as perfectly ordered, and any mixing of its elements on one kind of site, as in a solid solution, would usually lower the conductivity, and greatly if their masses differ widely.", "The conductivity is a mean over directions, for the perfect lattice as it is at 0 K, whether or not that survives to this temperature.", "The force constants were fitted to the forces in 142 randomly displaced supercells, with Born charges found by perturbation theory with PBEsol+U, on the crystal as relaxed in that, with a U of 3.5 eV on Nb.", "The forces are those of the ferromagnetic state that was calculated, at 0 K. Heat that the spins carry is left out, and so is their scattering of phonons. That scattering would lower the lattice's part, above all where the spins are disordered. In our test at 300 K, MnF₂, MnO and MnTe, and NiO and Fe₂O₃ with a U, came out at 0.7 to 1.4 times their measured conductivities, but Cr₂O₃ at 3.4 times.", "The strongest bonds set the cubic forces' share, which says little of a loosely held atom.", "The carriers' medians are weighted by the heat that each mode carries, and that of the free path needn't be the product of the other two. These medians follow whichever modes still carry the heat, so more scattering can raise them.", "Branches are counted from the lowest at each wavevector.", "The phonons' mesh has 315 wavevectors, and a listed mode's share of the heat is that of all its equivalent wavevectors together. The modes nearest Γ also stand for the longer waves that the mesh misses, so their shares, and those of the lowest frequencies, depend on the mesh. The four-phonon rates are sampled at random, so the lifetime and share of a mode that is scattered mostly that way can be far off.", "Tunnelling between branches is in the conductivity, and is left out of the shares of the heat and of the medians.", "An element's sites are numbered in the order in which the structure lists them.", "The heat capacity and the diffusivity too are the vibrations' alone.", "Wavevectors q are in the reciprocal axes of the conventional cell.", "The remaining notes are on the crystal's structure and ground state.", "r²SCAN can choose the wrong magnetic order, or give one to a crystal that really has none."], "caution": "Some of these results are doubtful; see the notes after them.", "structure": {"cell": {"a": 5.024, "b": 8.352, "c": 7.019, "beta": 106.59}, "sites": [["Nb", "2a", 0.2066, 0, 0.2244], ["P", "2a", 0.2398, 0.7291, 0.6016], ["P", "2a", 0.3948, 0.3168, 0.014], ["O", "2a", 0.0034, 0.1695, 0.3268], ["O", "2a", 0.1682, 0.4415, 0.9747], ["O", "2a", 0.1368, 0.8268, 0.415], ["O", "2a", 0.2848, 0.1478, 0.011], ["O", "2a", 0.4115, 0.8525, 0.7662], ["O", "2a", 0.4204, 0.8346, 0.1242], ["O", "2a", 0.4284, 0.5913, 0.5847]], "relaxed_in": "r²SCAN", "starting_structure": "a guess, made by putting other elements into another crystal's structure, and relaxing or resizing it with learned potentials"}, "values": {"conductivity_W_per_m_K": 1.4, "conductivity_by_axis_W_per_m_K": {"a": 1.6, "b": 1.3, "c": 1.4}, "principal_conductivities_W_per_m_K": [1.2, 1.3, 1.7], "isotopically_pure_conductivity_W_per_m_K": 1.4, "conductivity_in_100_nm_grains_W_per_m_K": 1.3, "conductivity_by_axis_within_one_100_nm_grain_W_per_m_K": {"a": 1.5, "b": 1.2, "c": 1.3}, "frequency_below_which_heat_is_carried_in_100_nm_grains_cm-1": {"50%": 68, "90%": 355}, "percent_of_heat_by_the_lowest_three_branches_in_100_nm_grains": 58, "lattice_thermal_diffusivity_mm2_per_s": 0.55, "isochoric_heat_capacity_MJ_per_m3_K": 2.51, "heat_carriers": {"median_free_path_nm": 4.3, "median_speed_km_per_s": 2.8, "median_lifetime_ps": 1.5, "percent_of_heat_capacity_that_carries_half_the_heat": 0.95}, "frequency_below_which_heat_is_carried_cm-1": {"50%": 62, "90%": 312}, "percent_of_heat_by_frequency_cm-1": {"0 to 100": 70, "100 to 200": 14, "200 to 300": 5, "300 to 400": 3, "400 to 500": 1, "500 to 600": 2, "over 600": 5}, "percent_of_heat_by_branch": {"1": 23, "2": 24, "3": 15, "4": 7, "5": 5, "6": 3, "7 to 60": 24}, "modes_that_carry_the_most_heat": [{"branch": 3, "at": "q = (1/9, 0, 0)", "equivalent_wavevectors": 2, "frequency_cm-1": 47, "speed_km_per_s": 6.2, "lifetime_ps": 4.7, "percent_of_heat": 3.8}, {"branch": 2, "at": "q = (0, 1/5, 0)", "equivalent_wavevectors": 2, "frequency_cm-1": 41, "speed_km_per_s": 4.8, "lifetime_ps": 6.2, "percent_of_heat": 3.4}, {"branch": 2, "at": "q = (0, 0, 1/7)", "equivalent_wavevectors": 2, "frequency_cm-1": 31, "speed_km_per_s": 5.0, "lifetime_ps": 6.4, "percent_of_heat": 3.0}, {"branch": 2, "at": "q = (1/9, 0, 0)", "equivalent_wavevectors": 2, "frequency_cm-1": 30, "speed_km_per_s": 3.8, "lifetime_ps": 8.9, "percent_of_heat": 2.7}, {"branch": 2, "at": "q = (1/9, 0, −1/7)", "equivalent_wavevectors": 2, "frequency_cm-1": 40, "speed_km_per_s": 4.4, "lifetime_ps": 6.6, "percent_of_heat": 2.6}, {"branch": 1, "at": "q = (0, 1/5, 1/7)", "equivalent_wavevectors": 4, "frequency_cm-1": 22, "speed_km_per_s": 3.1, "lifetime_ps": 6.1, "percent_of_heat": 2.1}, {"branch": 3, "at": "q = (0, 0, 1/7)", "equivalent_wavevectors": 2, "frequency_cm-1": 40, "speed_km_per_s": 5.2, "lifetime_ps": 3.6, "percent_of_heat": 1.8}, {"branch": 1, "at": "q = (0, 1/5, 0)", "equivalent_wavevectors": 2, "frequency_cm-1": 28, "speed_km_per_s": 3.2, "lifetime_ps": 7.5, "percent_of_heat": 1.8}], "heat_capacity_weighted_anharmonic_linewidth_percent_of_frequency": 4.9, "that_linewidth_without_four_phonon_scattering_percent": 3.1, "cubic_forces_at_classical_thermal_displacements_percent_of_harmonic": 19, "four_phonon_percent_of_heat_carrying_phonons_scattering": 35, "tunnelling_percent_of_conductivity": 41}, "ground_state": {"method": "r²SCAN", "program": "dft", "energy_above_hull_meV_per_atom": 16, "magnetic_order": "ferromagnetic", "kind_of_order_is_decided_in_this_method": false}, "notes_on_the_results": {"notes": ["The direction of the lowest principal value lies 28° from the normal to a and b.", "The conductivity would be 43% higher without four-phonon scattering, and 1% lower in the relaxation-time approximation.", "Our own correction for the longest sound waves, which phono3py's mesh samples poorly, gives 9% of the conductivity.", "The grains' walls are taken to scatter every phonon. The conductivity in grains includes 0.56 W/(m K) of tunnelling, which was calculated again with the walls' scattering added to the modes' widths. The values by axis within one grain include tunnelling.", "Tunnelling isn't calculated again for the mean values without four-phonon scattering and with one isotope of each element, but is held at 0.56 W/(m K).", "By the fitted force constants, the lowest optical mode at Γ is 54 cm⁻¹, with 61% of its kinetic energy on O (14% on O3 and 12% on O6), 29% on P (15% on P2 and 14% on P1) and 10% on Nb; and the lowest mode of the waves that double the cell, at q = (0, 0, 1/2), is 51 cm⁻¹, moving the atoms mostly along a, with 47% of its kinetic energy on O (13% on O1 and 11% on O7), 31% on Nb and 22% on P (13% on P1). A mode can be low because its atoms are heavy, so these shares needn't show which atom is held most loosely.", "At 600 K its phonons are strongly damped. Heat then also shifts their frequencies, which is left out, and can change the value by a third or more.", "A separate calculation of its harmonic spectrum, by frozen waves, found no imaginary mode at its own wavevectors.", "The remaining notes are on the crystal's structure and ground state.", "The magnetic order is undecided, since the lowest states are too close to rank with confidence.", "The gap depends on the order: in r²SCAN and on the same k-points, another state, with opposed spins and no net moment, has a gap that is 0.11 eV wider.", "Without a U, the gap in r²SCAN of a compound with moments on an open d shell can be several times too narrow."]}, "run_times": {"this_property": ["Drawing of randomly displaced supercells: 3 s on 4 vCPUs (Intel Xeon).", "r²SCAN single point, 146 runs (spin-polarised): from 17 s (60 atoms, 2×2×2 k-mesh) to 2.2 min (100 atoms, 2×2×2 k-mesh) on 16 vCPUs, summing to 1.8 h.", "PBEsol+U single point, 4 runs (20 atoms, spin-polarised): from 11 s (20 k-points, light settings) to 25 s (36 k-points) on 4 vCPUs (AMD EPYC), summing to 72 s.", "PBEsol+U single point (20 atoms, 144 k-points, spin-polarised): 26 s on 16 vCPUs (AMD EPYC).", "PBEsol+U search for the lowest filling of the orbitals, 2 runs (20 atoms, 12 k-points, spin-polarised, light settings): 15 to 44 s each on 4 vCPUs (AMD EPYC).", "PBEsol+U relaxation (20 atoms, 36 k-points, spin-polarised, 7 steps): 23 s on 16 vCPUs (AMD EPYC).", "PBEsol+U single point with band energies, 2 runs (20 atoms, 144 k-points, spin-polarised): 20 s (bands at 5 k-points) and 50 s (bands at 88 k-points) on 16 vCPUs (AMD EPYC).", "PBEsol+U DFPT permittivity and Born charges with their ground state (20 atoms, 48 k-points, further k-points of its own for the field's response, spin-polarised): 50 s on 16 vCPUs (AMD EPYC).", "phono3py and FourPhonon, phonon Boltzmann transport with three-phonon scattering and randomly sampled four-phonon processes, after a fit of force constants to given forces (20 atoms, 315 three-phonon q-points): 12 min on 16 vCPUs (AMD EPYC).", "Together these used 34 vCPU-hours."]}}